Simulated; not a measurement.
{"material": "amorphous SiO₂/largely crystalline HfO₂ with an oxide layer of 50% Tc and 50% Y, at 3.6×10¹⁴ cations/cm²", "family": "thinner and thicker dipole layers between amorphous silica and largely crystalline hafnia", "design": {"dopant": "Tc", "codopant": "Y", "share": 50, "cations": 4}, "added_cations_1e14_per_cm2": {"Tc": 1.81, "Y": 1.81}, "method": "Learned potentials made this structure. NEP89 quenched the two films, and PET-MAD relaxed them, and then, with every mass set to 25 u, melted the middle of the stack at 5000 K, held it at 3200 K for 4.5 ps, cooled it to 1400 K in 9 ps and then to 100 K, and relaxed it. r²SCAN at 500 eV (PAW, Γ point, dipole correction) then relaxed it for up to 12 steps, towards 0.12 eV/Å. Atoms tagged 0 stayed where the potentials put them, and those tagged 2 moved as one body. The undoped stacks' and crystalline oxides' values were calculated beforehand in the DFT code, with the same PAW files. A threshold shift is the vacuum step of a blank, which is the same stack with a layer of HfO₂, less this stack's. In trials with Tc alone, at eight cations a cell, no chain of bonds joined the silica to the hafnia in 8 of 11 cells. The shift of such a cell is that of two separate faces with the oxide between them, and not of a bonded gate stack. The blank's layer has as many cations as this one. What HSE06 adds to the blank is taken from a blank with eight. No cell was tested for whether bonds still join the silica to the hafnia.", "check_against_measurements": "At this dose the method failed its check. With La, Al and Y, mean shifts from the blank were 0.165 V off, where predicting no shift gives 0.166, though the three came out in the measured order. From the stack with no layer, which wasn't the check's zero, they were 0.05 V off. The measured values were interpolated or scaled from other doses, and the other elements and quantities are unchecked at this one. No measured shift was compared for Tc. Measured with Y alone, in other stacks: −0.14 V for 0.1 nm of its oxide, and −0.22 V for 0.7 nm (Zheng et al., IEEE Transactions on Electron Devices, 2022).", "limits": "There is no silicon channel, gate metal or fixed charge, and the layer was put at the interface by hand. The potentials have no explicit long-range electrostatics. PET-MAD's energies favour large dipoles more than r²SCAN's do, so it probably exaggerates differences between layers. The slab's free faces can set its gap. The melt's height is fixed by an assumed volume for each oxide, which the added thickness mostly repeats.", "note": "This is one small glass. Its step scatters from glass to glass by 0.6 to 1.2 V, depending on the layer, so only the mean of many is a prediction. A state's shares are as the DFT code divides it among the atoms, and another division would give other shares.", "zero_of_the_shifts": "The blank only adds HfO₂ to HfO₂, which should shift nothing, yet its vacuum step lies 0.21 ± 0.05 V from that of the stack with no layer, for an unknown cause. So the zero of these shifts is unsure by about that much, and those from the blank were mostly more negative than the measured ones.", "threshold_shift_of_all_cells_V": {"mean": -0.266, "standard_error": 0.083, "cells": 114, "mean_from_the_stack_with_no_layer": -0.044}, "r2SCAN": {"vacuum_step_hafnia_less_silica_eV": -1.578, "slab_gap_eV": 1.523, "highest_filled_state_shares": {"Si": 0.04, "O": 0.95, "Hf": 0.0, "Y": 0.01, "Tc": 0.0}, "lowest_empty_state_shares": {"Si": 0.0, "O": 0.47, "Hf": 0.02, "Y": 0.01, "Tc": 0.5}, "threshold_shift_V": 0.243, "largest_force_left_eV_per_angstrom": 0.101, "dopants": {"Tc": {"effective_coordination_number": 3.98, "oxygen_bond_angstrom": 1.755, "share_of_its_oxygens_on_Si": 0.0, "share_of_its_oxygens_on_Hf": 0.7}, "Y": {"effective_coordination_number": 4.09, "oxygen_bond_angstrom": 2.194, "share_of_its_oxygens_on_Si": 0.9, "share_of_its_oxygens_on_Hf": 0.1}}, "Si_O_Si_bridges": 43, "oxygens_on_one_Si": 10, "O_O_bonds": 0}, "structure_from_the_learned_potentials": {"cell_angstrom": [10.5, 10.5, 29.0], "elements": "Si O O Si Si O O O O Si O O O Si O Si O Si O O O O Si O Si Si Si Si O O Si O O O Si Si Si Si O O O O Si O O O Si O O O O O O O O Si O O O O O O O O O Si O Si O Si O Si O O O Hf O O Hf O Hf Hf Hf O O Hf Hf O Hf O O O Hf O Hf O O O O O Hf Hf O O Hf O Hf O O O O O O Hf Hf O O Hf O O O O O Hf O Hf O O O Hf O Hf O O O Hf Hf O O Hf O O O O O O O Y O O O O Tc O O Y Tc O", "tags": "01111010111010101101110001110011001101001000010100111111110111100010000121221121212121122221121111212221221111211112212212112222221221121211212111111111111111", "positions_angstrom": [[6.169, 8.598, 8.619], [9.583, 10.406, 12.558], [9.889, 3.2, 9.753], [8.408, 0.426, 11.552], [9.695, 5.632, 14.269], [3.147, 6.063, 6.86], [2.111, 4.785, 10.912], [7.966, 6.501, 6.116], [5.42, 8.518, 10.088], [7.765, 5.854, 11.959], [7.366, 9.477, 14.545], [3.481, 0.656, 8.28], [7.861, 1.747, 12.308], [1.668, 5.991, 7.55], [8.366, 4.364, 11.635], [1.436, 3.488, 6.251], [4.403, 8.752, 14.853], [1.653, 10.201, 14.549], [7.749, 8.847, 8.81], [1.819, 3.505, 14.322], [5.221, 0.786, 10.322], [1.64, 7.356, 11.55], [9.06, 3.06, 6.596], [9.16, 4.525, 7.241], [2.323, 1.757, 8.467], [9.867, 4.062, 11.088], [4.676, 5.7, 12.612], [1.396, 6.19, 10.528], [2.502, 4.258, 5.238], [5.231, 5.897, 5.46], [8.642, 7.718, 9.622], [9.262, 6.597, 15.484], [0.892, 1.212, 8.989], [1.892, 6.64, 9.03], [5.632, 9.857, 11.04], [1.572, 2.56, 13.052], [6.396, 6.218, 6.604], [3.967, 8.702, 13.297], [6.425, 4.864, 7.541], [9.197, 1.808, 7.63], [8.968, 6.465, 12.984], [5.918, 7.503, 7.459], [6.14, 3.351, 6.964], [2.119, 2.193, 6.915], [5.834, 2.175, 8.034], [3.094, 2.863, 9.476], [3.899, 4.96, 5.887], [4.746, 9.776, 12.384], [10.445, 3.09, 5.656], [4.702, 3.563, 6.215], [3.649, 5.237, 13.824], [1.156, 1.135, 13.806], [10.38, 5.554, 10.723], [0.187, 3.083, 12.255], [6.324, 5.742, 12.733], [3.218, 3.65, 10.902], [4.506, 4.542, 11.417], [8.992, 0.766, 10.061], [7.493, 2.953, 6.081], [4.235, 7.274, 12.558], [7.69, 6.787, 10.645], [9.756, 8.396, 10.51], [2.466, 10.482, 15.912], [9.209, 6.753, 8.448], [0.376, 6.528, 6.629], [5.028, 0.92, 8.698], [7.201, 9.853, 11.426], [9.854, 1.72, 9.112], [5.696, 10.062, 8.198], [9.309, 6.097, 6.999], [1.32, 4.409, 7.611], [2.208, 5.064, 14.578], [7.348, 10.196, 21.945], [6.266, 9.242, 17.071], [2.094, 2.461, 23.71], [5.598, 3.832, 22.235], [8.429, 1.107, 15.771], [2.391, 9.311, 13.373], [3.85, 6.416, 23.338], [0.109, 3.865, 18.105], [2.098, 3.831, 22.237], [4.333, 9.831, 16.556], [9.097, 9.082, 22.238], [0.024, 6.44, 17.819], [5.6, 5.271, 23.761], [7.446, 2.361, 19.586], [10.179, 8.034, 16.422], [7.346, 7.67, 21.753], [0.35, 6.418, 23.338], [0.345, 7.67, 21.753], [9.098, 7.712, 23.711], [5.623, 8.778, 20.048], [2.099, 10.277, 18.582], [5.6, 0.021, 23.76], [9.0, 5.07, 18.508], [5.709, 0.771, 15.714], [9.116, 6.391, 19.965], [5.944, 4.863, 16.067], [2.095, 7.711, 23.713], [0.386, 0.906, 18.136], [2.097, 9.082, 22.239], [7.35, 6.417, 23.337], [3.842, 7.67, 21.754], [9.226, 1.245, 20.06], [0.348, 1.168, 23.335], [0.348, 10.195, 21.947], [0.44, 2.385, 19.609], [3.936, 0.692, 18.234], [3.392, 8.715, 17.938], [0.478, 8.899, 18.166], [0.344, 2.419, 21.751], [2.319, 5.366, 16.151], [9.285, 4.12, 14.446], [7.187, 7.484, 19.726], [3.98, 7.541, 19.557], [9.098, 0.02, 23.761], [3.841, 2.419, 21.752], [1.937, 4.708, 17.987], [0.35, 4.946, 21.948], [2.098, 0.02, 23.761], [2.23, 6.345, 19.32], [5.595, 2.462, 23.706], [4.484, 4.253, 18.299], [0.466, 7.445, 19.622], [2.101, 5.269, 23.762], [3.848, 1.168, 23.336], [9.095, 2.462, 23.707], [3.848, 4.946, 21.947], [5.596, 7.712, 23.709], [9.098, 3.833, 22.235], [2.489, 2.852, 17.864], [7.349, 1.169, 23.334], [3.847, 10.195, 21.947], [7.24, 3.972, 18.285], [2.112, 8.836, 20.125], [5.597, 9.083, 22.236], [3.673, 2.373, 19.456], [7.343, 2.422, 21.75], [7.478, 0.848, 18.241], [9.203, 10.365, 18.621], [9.099, 5.271, 23.761], [8.978, 8.896, 19.99], [7.349, 4.948, 21.945], [2.088, 1.118, 20.052], [5.573, 2.808, 20.069], [0.401, 9.189, 14.899], [5.623, 6.216, 19.854], [9.178, 2.026, 13.852], [8.732, 9.236, 16.896], [9.072, 3.697, 20.075], [4.791, 6.735, 17.591], [7.41, 6.408, 17.945], [5.759, 5.286, 17.666], [2.809, 2.519, 12.037], [2.068, 3.726, 20.118], [0.018, 8.368, 12.443], [7.195, 10.348, 15.958], [0.851, 5.9, 14.042]]}, "structure_after_r2SCAN": {"cell_angstrom": [10.5, 10.5, 29.0], "elements": "Si O O Si Si O O O O Si O O O Si O Si O Si O O O O Si O Si Si Si Si O O Si O O O Si Si Si Si O O O O Si O O O Si O O O O O O O O Si O O O O O O O O O Si O Si O Si O Si O O O Hf O O Hf O Hf Hf Hf O O Hf Hf O Hf O O O Hf O Hf O O O O O Hf Hf O O Hf O Hf O O O O O O Hf Hf O O Hf O O O O O Hf O Hf O O O Hf O Hf O O O Hf Hf O O Hf O O O O O O O Y O O O O Tc O O Y Tc O", "tags": "01111010111010101101110001110011001101001000010100111111110111100010000121221121212121122221121111212221221111211112212212112222221221121211212111111111111111", "positions_angstrom": [[6.169, 8.598, 8.619], [9.61, 10.45, 12.535], [9.891, 3.209, 9.736], [8.418, 0.452, 11.547], [9.707, 5.691, 14.21], [3.147, 6.063, 6.86], [2.128, 4.821, 10.934], [7.966, 6.501, 6.116], [5.428, 8.537, 10.092], [7.771, 5.874, 11.925], [7.482, 9.401, 14.48], [3.481, 0.656, 8.28], [7.873, 1.773, 12.301], [1.668, 5.991, 7.55], [8.386, 4.387, 11.62], [1.436, 3.488, 6.251], [4.452, 8.833, 14.774], [1.694, 10.287, 14.462], [7.749, 8.847, 8.81], [1.818, 3.591, 14.277], [5.242, 0.815, 10.312], [1.665, 7.399, 11.531], [9.06, 3.06, 6.596], [9.16, 4.525, 7.241], [2.323, 1.757, 8.467], [9.881, 4.093, 11.053], [4.697, 5.751, 12.51], [1.412, 6.219, 10.529], [2.502, 4.258, 5.238], [5.231, 5.897, 5.46], [8.645, 7.724, 9.607], [9.334, 6.649, 15.449], [0.892, 1.212, 8.989], [1.892, 6.64, 9.03], [5.656, 9.888, 11.02], [1.615, 2.64, 13.004], [6.396, 6.218, 6.604], [3.991, 8.748, 13.23], [6.425, 4.864, 7.541], [9.197, 1.808, 7.63], [8.942, 6.514, 12.952], [5.918, 7.503, 7.459], [6.14, 3.351, 6.964], [2.119, 2.193, 6.915], [5.834, 2.175, 8.034], [3.086, 2.895, 9.445], [3.899, 4.96, 5.887], [4.758, 9.846, 12.35], [10.445, 3.09, 5.656], [4.702, 3.563, 6.215], [3.649, 5.263, 13.678], [1.21, 1.205, 13.724], [10.397, 5.585, 10.707], [0.222, 3.137, 12.21], [6.331, 5.764, 12.686], [3.251, 3.702, 10.853], [4.548, 4.615, 11.293], [8.983, 0.773, 10.052], [7.493, 2.953, 6.081], [4.265, 7.329, 12.487], [7.683, 6.791, 10.606], [9.752, 8.406, 10.496], [2.512, 10.595, 15.817], [9.209, 6.753, 8.448], [0.376, 6.528, 6.629], [5.028, 0.92, 8.698], [7.217, 9.872, 11.428], [9.854, 1.72, 9.112], [5.696, 10.062, 8.198], [9.309, 6.097, 6.999], [1.32, 4.409, 7.611], [2.217, 5.161, 14.446], [7.456, 10.489, 21.728], [6.327, 9.36, 16.99], [2.203, 2.753, 23.494], [5.707, 4.125, 22.018], [8.682, 0.991, 15.668], [2.422, 9.357, 13.319], [3.958, 6.708, 23.121], [0.197, 4.082, 17.898], [2.206, 4.123, 22.02], [4.441, 10.005, 16.394], [9.206, 9.375, 22.021], [0.226, 6.626, 17.687], [5.709, 5.563, 23.544], [7.544, 2.609, 19.367], [10.23, 8.15, 16.32], [7.455, 7.963, 21.537], [0.458, 6.71, 23.121], [0.454, 7.962, 21.536], [9.206, 8.004, 23.494], [5.74, 9.064, 19.85], [2.2, 10.529, 18.348], [5.708, 0.313, 23.544], [9.108, 5.316, 18.32], [5.897, 0.855, 15.497], [9.231, 6.674, 19.752], [6.128, 5.075, 15.856], [2.204, 8.003, 23.496], [0.493, 1.163, 17.914], [2.206, 9.374, 22.022], [7.458, 6.71, 23.12], [3.951, 7.962, 21.538], [9.335, 1.5, 19.844], [0.457, 1.46, 23.118], [0.456, 10.487, 21.73], [0.538, 2.63, 19.397], [4.032, 0.94, 17.989], [3.523, 8.937, 17.789], [0.586, 9.129, 17.955], [0.453, 2.711, 21.534], [2.374, 5.602, 15.975], [9.29, 4.186, 14.412], [7.332, 7.804, 19.49], [4.128, 7.78, 19.39], [9.206, 0.313, 23.544], [3.95, 2.711, 21.535], [2.009, 4.98, 17.828], [0.458, 5.239, 21.731], [2.207, 0.312, 23.545], [2.383, 6.613, 19.162], [5.704, 2.754, 23.49], [4.634, 4.521, 18.081], [0.618, 7.71, 19.45], [2.209, 5.562, 23.546], [3.957, 1.46, 23.119], [9.204, 2.754, 23.49], [3.957, 5.238, 21.731], [5.704, 8.004, 23.492], [9.207, 4.125, 22.018], [2.62, 3.146, 17.627], [7.457, 1.461, 23.117], [3.956, 10.487, 21.731], [7.361, 4.21, 18.071], [2.196, 9.123, 19.923], [5.706, 9.375, 22.02], [3.779, 2.626, 19.203], [7.452, 2.714, 21.534], [7.572, 1.075, 18.042], [9.317, 10.633, 18.399], [9.208, 5.563, 23.544], [9.093, 9.192, 19.803], [7.458, 5.24, 21.728], [2.199, 1.386, 19.809], [5.678, 3.024, 19.827], [0.429, 9.301, 14.822], [5.758, 6.51, 19.621], [9.225, 2.101, 13.797], [8.737, 9.248, 16.892], [9.176, 3.96, 19.873], [4.952, 7.001, 17.317], [7.541, 6.659, 17.744], [5.895, 5.558, 17.433], [2.87, 2.592, 12.014], [2.165, 3.994, 19.89], [0.036, 8.406, 12.405], [7.313, 10.367, 15.831], [0.841, 5.952, 13.899]]}, "run_times": ["melt and quench of 2 cells with the learned potential PET-MAD, 64 runs (158 atoms): 2,080 to 5,128 s each on 4 vCPUs (AMD EPYC, Intel Xeon).", "r²SCAN relaxation, 128 runs (158 atoms): 125 to 677 s each on 16 vCPUs (AMD EPYC, Intel Xeon).", "HSE06 single point, 3 runs (158 atoms): 720 to 1,061 s each on 16 vCPUs (AMD EPYC)."]}